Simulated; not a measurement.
{"formula": "Ca3MgZn", "space_group": "Pm-3m", "property": "orbital make-up of the electronic states", "method": {"name": "r²SCAN, with Löwdin's projections of the states", "program": "our DFT code", "known_error": "In our tests on 61 crystals, our DFT code and VASP agreed within 0.05 eV on a centre and 1 point on a share nine times in ten, but another choice of orbitals often changes a share by 10 to 60% of itself, and typically moves a centre by 0.1 eV, or by 0.3 for an early metal's d and 0.7 for a metal's p."}, "notes": ["Our DFT code projects the states on free atoms' orbitals, made orthogonal by Löwdin's method, and our own script averages over energy, so counts and shares are approximate.", "A shell's centre is the mean energy of the middle 80% of its filled states, over all its element's atoms, and its marks are the means around their 10% and 90% points. Its count includes its share of the bonds, so a formally empty shell has one too.", "In our tests against measurement (in arXiv:1505.05245 and arXiv:2007.11150), r²SCAN put the d states of Zn and Cd 1.6 to 3.2 eV too high.", "Energies are from the Fermi level, and states are counted down to −17 eV. A shell may have gaps between its marks, so its centre is a mean and needn't be a level. Weight in a distant band can pull a mark far out, and the centre too.", "Densities of states are of both spins, and are converged to about 5%, except beside narrow peaks and in dips. Those at the Fermi level are averaged over about 0.1 eV, so beside a steep edge they take in its tail.", "The empty d shell of Ca is projected on for the shares, and not for the counts.", "The d shell of Ca is wide enough to take in part of the neighbours' states, so its weight at the Fermi level can be too high.", "The remaining notes are on the crystal's structure and ground state.", "r²SCAN can give a metal moments that are too large, or that the real one lacks, and can choose the wrong order."], "caution": "Some of these results are doubtful; see the notes after them.", "values": {"filled_shells": {"Zn 3d": {"electrons_per_atom": 10.0, "centre_eV": -7.07, "lower_mark_eV": -7.1, "upper_mark_eV": -7.0}}, "states_at_the_fermi_level_per_eV_per_atom": 0.86, "mean_states_per_eV_per_atom_in_ranges_from_the_fermi_level": {"−1.5 to 0 eV": 0.61, "−0.3 to 0 eV": 0.81, "0 to 0.3 eV": 0.79, "0 to 1.5 eV": 0.85}, "shares_at_the_fermi_level_percent": {"Ca 3d": 57, "the rest": 43}, "states_at_the_fermi_level_per_eV_per_atom_of_its_element": {"Ca 3d": 0.82, "Zn 3d": 0.004}}, "structure": {"cell": {"a": 7.72}, "sites": [["Ca", "1a", 0, 0, 0], ["Ca", "8g", 0.2687, 0.2687, 0.2687], ["Mg", "3d", 0.5, 0, 0], ["Zn", "3c", 0, 0.5, 0.5]], "relaxed_in": "r²SCAN", "starting_structure": "a calculated one from the Alexandria database"}, "ground_state": {"method": "r²SCAN", "program": "our DFT code", "energy_above_hull_meV_per_atom": 78, "magnetic_order": "ferromagnetic", "kind_of_order_is_decided_in_this_method": false}, "notes_on_the_results": {"notes": ["Within 1.5 eV of the Fermi level the density of states, per eV and atom and averaged over about 0.1 eV, is highest (1.29) at +1.30 eV. Within 1.5 eV of the Fermi level it is lowest (0.42) at −1.20 eV.", "The rest of the states lies in shells that aren't named, such as most elements' outer s, or in no orbital, as between the atoms. At the Fermi level it is so large that the named shells are a poor description. Most metals' empty p shells aren't projected on, so their neighbours' counts and shares take in part of that weight."]}, "run_times": {"this_property": ["Our DFT code, r²SCAN single point with density of states, 4 runs (15 atoms, 9×9×9 k-mesh for the density of states, spin-polarised): from 31 s (7×7×7 k-mesh) to 1.9 min (5×5×5 k-mesh) on 16 vCPUs, summing to 4.3 min.", "Of these, the runs added for the analysis of the shells (methods run: r²SCAN) used 50 vCPU-minutes.", "Of these, the runs added for the analysis of the Fermi level (methods run: r²SCAN) used 19 vCPU-minutes.", "A calculation may also rest on runs that weren't added for it."]}}